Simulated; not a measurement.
{"formula": "TaRh4Pt7", "space_group": "P-1", "property": "orbital make-up of the electronic states", "method": {"name": "r²SCAN, with Löwdin's projections of the states", "program": "our DFT code", "known_error": "In our tests on 61 crystals, our DFT code and VASP agreed within 0.05 eV on a centre and 1 point on a share nine times in ten, but another choice of orbitals often changes a share by 10 to 60% of itself, and typically moves a centre by 0.1 eV, or by 0.3 for an early metal's d and 0.7 for a metal's p."}, "notes": ["Our DFT code projects the states on free atoms' orbitals, made orthogonal by Löwdin's method, and our own script averages over energy, so counts and shares are approximate.", "A shell's centre is the mean energy of the middle 80% of its filled states, over all its element's atoms, and its marks are the means around their 10% and 90% points. Its count includes its share of the bonds, so a formally empty shell has one too.", "Energies are from the Fermi level, and states are counted down to −12 eV, or −17 for Ta 5d. A shell may have gaps between its marks, so its centre is a mean and needn't be a level. Weight in a distant band can pull a mark far out, and the centre too.", "Densities of states are of both spins, and are converged to about 5%, except beside narrow peaks and in dips. Those at the Fermi level are averaged over about 0.1 eV, so beside a steep edge they take in its tail.", "The rest of the states lies in shells that aren't named, such as most elements' outer s, or in no orbital, as between the atoms. Most metals' empty p shells aren't projected on, so their neighbours' counts and shares take in part of that weight.", "These states are calculated without spin–orbit coupling, which would split Pt 5d and Ta 5d."], "values": {"filled_shells": {"Ta 5d": {"electrons_per_atom": 3.7, "centre_eV": -3.89, "lower_mark_eV": -6.6, "upper_mark_eV": -1.0}, "Rh 4d": {"electrons_per_atom": 8.2, "centre_eV": -2.72, "lower_mark_eV": -5.6, "upper_mark_eV": -0.5}, "Pt 5d": {"electrons_per_atom": 8.9, "centre_eV": -3.8, "lower_mark_eV": -6.2, "upper_mark_eV": -1.0}}, "states_at_the_fermi_level_per_eV_per_atom": 1.23, "mean_states_per_eV_per_atom_in_ranges_from_the_fermi_level": {"−1.5 to 0 eV": 1.13, "−0.3 to 0 eV": 1.15, "0 to 0.3 eV": 1.25, "0 to 1.5 eV": 0.71}, "shares_at_the_fermi_level_percent": {"Rh 4d": 47, "Pt 5d": 45, "Ta 5d": 2, "the rest": 5}, "states_at_the_fermi_level_per_eV_per_atom_of_its_element": {"Ta 5d": 0.35, "Rh 4d": 1.74, "Pt 5d": 0.95}}, "structure": {"cell": {"a": 4.794, "b": 5.518, "c": 7.298, "alpha": 100.87, "beta": 109.09, "gamma": 90.09}, "sites": [["Ta", "1a", 0, 0, 0], ["Rh", "2i", 0.167, 0.4137, 0.662], ["Rh", "2i", 0.3347, 0.8321, 0.3288], ["Pt", "1c", 0, 0.5, 0], ["Pt", "2i", 0.1621, 0.9184, 0.6656], ["Pt", "2i", 0.3258, 0.3321, 0.3282], ["Pt", "2i", 0.4991, 0.7507, 0.0002]], "relaxed_in": "r²SCAN", "starting_structure": "a calculated one from the Alexandria database"}, "ground_state": {"method": "r²SCAN", "program": "our DFT code", "energy_above_hull_meV_per_atom": 55, "magnetic_order": "none"}, "notes_on_the_results": {"notes": ["Within 1.5 eV of the Fermi level the density of states, per eV and atom and averaged over about 0.1 eV, is highest (1.25) at +0.15 eV. Within 1.5 eV of the Fermi level it is lowest (0.32) at the upper end of that range."]}, "run_times": {"this_property": ["Our DFT code, r²SCAN single point with density of states (12 atoms, 336 k-points, 1,800-point k-mesh for the density of states): 81 s on 16 vCPUs (AMD EPYC)."]}}